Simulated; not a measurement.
{"formula": "Na2TaNbN4", "space_group": "P2/m", "property": "relaxed structure and formation energy", "method": {"name": "r²SCAN", "program": "dft", "known_error": "On compounds other than oxides and halides in our tests, it missed measured formation enthalpies by 0.06 eV per atom and volumes by 1.6% on average. Its competing phases and elements may have used any of our builds. Put on one zero, their energies agreed within 0.13 meV per atom in nine of ten, but about one magnetic run in fifty ended in another state."}, "notes": ["A learned potential took the relaxation's first steps, and DFT finished it. No distortion of lower symmetry was looked for, except any that an order of spins or orbitals brings, so the crystal may be unstable against one.", "The values with spin–orbit coupling rest on a further run, with no atom moved. All the others leave it out.", "The hull is built from a list of measured and predicted phases of these elements, in the same method. Most of those were relaxed by a learned potential and then loosely by DFT, which in a few left the potential's cell as it was.", "In our tests the cohesive energies of 22 transition metals missed by 0.4 eV per atom on average, and a compound carries its elements' errors in proportion.", "A label such as Na1 counts that element's sites, in the structure's order.", "The formation energy is relative to bcc Na, bcc Ta, bcc Nb and N₂ molecules.", "Our list of phases has no other structure of this formula, so none was compared.", "The gap in r²SCAN is typically 20 to 30% too narrow, by our tests."], "structure": {"cell": {"a": 5.41, "b": 3.124, "c": 5.913, "beta": 107.76}, "sites": [["Na", "1a", 0, 0, 0], ["Na", "1e", 0.5, 0.5, 0], ["Ta", "1f", 0, 0.5, 0.5], ["Nb", "1g", 0.5, 0, 0.5], ["N", "2m", 0.23, 0, 0.6935], ["N", "2n", 0.2678, 0.5, 0.3068]], "relaxed_in": "r²SCAN", "before_relaxation": {"source": "a calculated one from the Alexandria database", "space_group": "P2/m", "cell": {"a": 5.447, "b": 3.145, "c": 5.986, "beta": 107.65}, "sites": [["Na", "1a", 0, 0, 0], ["Na", "1e", 0.5, 0.5, 0], ["Ta", "1f", 0, 0.5, 0.5], ["Nb", "1g", 0.5, 0, 0.5], ["N", "2m", 0.2289, 0, 0.6937], ["N", "2n", 0.2664, 0.5, 0.3058]]}}, "values": {"formation_energy_eV_per_atom": -1.05, "energy_above_hull_meV_per_atom": 7, "cohesive_energy_eV_per_atom": 5.51, "band_gap_eV": 1.39, "gap_is_direct": true, "least_direct_gap_eV": 1.39, "density_g_per_cm3": 6.56, "volume_Å3_per_atom": 11.9, "magnetic_order": "none", "formation_energy_with_spin_orbit_eV_per_atom": -1.049, "band_gap_with_spin_orbit_eV": 1.35, "least_direct_gap_with_spin_orbit_eV": 1.35, "dimensions_of_bonding": 3, "is_polar": false, "nearest_neighbours_Å": {"Ta–N": 2.1, "Nb–N": 2.11, "Na–N": 2.49}, "neighbours": {"Na1": "6 N (2 at 2.49 and 4 at 2.50 Å) [NaN₆ octahedron, angles 77 to 103°]", "Na2": "6 N at 2.50 Å [NaN₆ octahedron, angles 77 to 103°]", "Ta": "6 N at 2.10 Å, 2 Ta at 3.12 Å and 4 Nb at 3.12 Å [TaN₆ octahedron, angles 84 to 96°]", "Nb": "6 N at 2.11 Å, 2 Nb at 3.12 Å and 4 Ta at 3.12 Å [NbN₆ octahedron, angles 84 to 96°]", "N1": "2 Ta at 2.10 Å, 1 Nb at 2.11 Å and 3 Na (1 at 2.49 and 2 at 2.50 Å)", "N2": "1 Ta at 2.10 Å, 2 Nb at 2.11 Å and 3 Na at 2.50 Å"}, "shortest_distances_of_other_pairs_Å": {"Na–Na": 3.12, "Na–Ta": 3.34, "Na–Nb": 3.34}, "lowest_mixture_of_other_formulas": [{"formula": "NaNbN2", "space_group": "P2/c", "share_of_atoms": 0.5, "formation_energy_eV_per_atom": -0.998, "structure_is_from": "our own calculations"}, {"formula": "NaTaN2", "space_group": "R-3m", "share_of_atoms": 0.5, "formation_energy_eV_per_atom": -1.116, "structure_is_from": "the Materials Project"}], "energy_above_that_mixture_meV_per_atom": 7}, "notes_on_the_results": {"notes": ["Through its 6 N, Na1 shares edges with 6 Na, 4 Ta and 2 Nb, and corners with 6 Nb. Through its 6 N, Na2 shares edges with 6 Na, 2 Ta and 4 Nb, and corners with 6 Ta. Through its 6 N, Ta shares edges with 6 Na, 2 Ta and 4 Nb, and corners with 6 Na. Through its 6 N, Nb shares edges with 6 Na, 4 Ta and 2 Nb, and corners with 6 Na.", "No moments survive from a start with parallel spins.", "The band gap is direct, at Γ."]}, "run_times": {"relaxation_and_ground_state": ["The learned potential PET-MAD, first guess at the structure, which DFT may not use (8 atoms): 14 s on 4 vCPUs (AMD EPYC).", "r²SCAN single point, 3 runs (8 atoms): from 4 s (72 k-points) to 5 s (384 k-points) on 4 vCPUs (AMD EPYC), summing to 14 s.", "r²SCAN relaxation (8 atoms, 100 k-points, 5 steps): 4 s on 4 vCPUs (AMD EPYC).", "r²SCAN single point with band energies, 2 runs (8 atoms, 100 k-points): 3 s (bands at 26 k-points) and 8 s (bands at 180 k-points) on 4 vCPUs.", "r²SCAN+SOC single point with band energies (8 atoms, 72 k-points, bands at 13 k-points): 9 s on 4 vCPUs (AMD EPYC).", "Together these used 3.5 vCPU-minutes."]}}